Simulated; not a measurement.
{"formula": "TaOIBrCl", "space_group": "C2/m", "property": "electric field gradients and quadrupole couplings", "method": {"name": "r²SCAN+rVV10", "program": "dft", "known_error": "In our tests on 74 crystals, 83 quadrupole couplings of various elements lay typically 10% from the measured ones, and within 25% four times in five, though small ones can be far off."}, "notes": ["The gradients are for atoms at rest. Vzz is the tensor's principal value of largest size. A coupling is the size of eQVzz/h, for the isotope's tabulated quadrupole moment Q (Stone, IAEA, INDC(NDS)-0833, 2021).", "Spin–orbit coupling is left out, which can move the gradients at and beside Ta and I. In our tests it moved some heavy elements' by next to nothing, and Bi's in Bi₂Se₃ by over half.", "The remaining notes are on the crystal's structure and ground state.", "The gap of a halide in r²SCAN+rVV10 is typically 25 to 35% too narrow, by our tests."], "caution": "Some of these results are doubtful; see the notes after them.", "values": {"sites": {"Ta": {"Vzz_1e21_V_per_m2": -70.2, "asymmetry": 0.18, "isotope": "181Ta", "quadrupole_coupling_size_MHz": 5382, "highest_NQR_line_MHz": 1149}, "O": {"Vzz_1e21_V_per_m2": 0.6, "asymmetry": 0.87, "isotope": "17O", "quadrupole_coupling_size_MHz": 0.374, "highest_NQR_line_MHz": 0.101}, "I": {"Vzz_1e21_V_per_m2": 26.2, "asymmetry": 0.51, "isotope": "127I", "quadrupole_coupling_size_MHz": 436, "highest_NQR_line_MHz": 125}, "Br": {"Vzz_1e21_V_per_m2": -26.7, "asymmetry": 0.24, "isotope": "79Br", "quadrupole_coupling_size_MHz": 199, "highest_NQR_line_MHz": 101}, "Cl": {"Vzz_1e21_V_per_m2": 7.56, "asymmetry": 0.77, "Vzz_axis": "along c (towards a neighbouring Ta)", "isotope": "35Cl", "quadrupole_coupling_size_MHz": 14.9, "highest_NQR_line_MHz": 8.18}}}, "structure": {"cell": {"a": 13.885, "b": 3.82, "c": 11.949, "beta": 123.07}, "sites": [["Ta", "4i", 0.1294, 0, 0.1979], ["O", "4i", 0.3805, 0, 0.8212], ["I", "4i", 0.355, 0, 0.3125], ["Br", "4i", 0.1022, 0, 0.9554], ["Cl", "4i", 0.1206, 0, 0.383]], "relaxed_in": "r²SCAN+rVV10", "starting_structure": "a calculated one from the Open Quantum Materials Database"}, "ground_state": {"method": "r²SCAN+rVV10", "program": "dft", "energy_above_hull_meV_per_atom": 5, "magnetic_order": "none"}, "notes_on_the_results": {"notes": ["By Löwdin's projections, Cl's p orbital along the axis of Vzz holds 1.67 electrons, and the two across it 1.81 each on average. These counts move charge from anions to cations, so they compare only between sites with like neighbours, and to about 0.03 electron. In our tests an imbalance of under 0.2 electron followed the gradient poorly.", "Where the asymmetry is near 1, Vzz's sign and axis say little."]}, "run_times": {"this_property": ["r²SCAN+rVV10 single point with electric field gradients (10 atoms, 160 k-points): 12 s on 16 vCPUs (Intel Xeon).", "r²SCAN+rVV10 single point (10 atoms, 160 k-points): 11 s on 16 vCPUs (Intel Xeon).", "Together these used 6.1 vCPU-minutes."]}}